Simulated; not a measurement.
{"formula": "CsMgNpF6", "space_group": "Imma", "property": "refractive index and optical absorption", "method": {"name": "r²SCAN by independent particles, moved to HSE06's gap, without excitons, local fields, phonons or spin–orbit coupling", "program": "dft", "known_error": "We have no test on magnets, and in our tests on 54 other crystals with direct gaps over 1.2 eV, it missed the refractive index measured below the gap by 3% on average."}, "notes": ["In a magnet one shift for all transitions is crude, and those within an ion's own shell, which colour many such crystals, are missing. With Np, spin–orbit coupling could lower the edge by anything from almost nothing to about 1.2 eV, and no value from this spectrum is corrected for that. If p, d or f levels of Np form a band edge, spin–orbit coupling mixes them, which can brighten a weak or forbidden transition, though not one that parity forbids, and can shrink the spread between polarisations. r²SCAN misplaces the f levels of Np, so the transitions from or to them are unreliable.", "Spin–orbit coupling, which is left out, splits a partly filled f shell, and may change the gap and this spectrum markedly.", "The onsets share the error of HSE06's gap. We have no test on such magnets, and in our tests on four magnetic dioxides of actinides HSE06 missed the measured gap by 0.3 eV on average.", "The remaining notes are on the crystal's structure and ground state.", "A partly filled 5f shell has several states in r²SCAN, and a calculation can end in one that is up to 0.1 eV per atom above the lowest, with another gap and another ranking of the magnetic orders.", "The ground state's moments on neptunium are the spins alone, without the orbital moments that spin–orbit coupling brings. The real moments on neptunium, and their order, may be quite different, or they may vanish.", "r²SCAN puts the filled 5f levels of neptunium too high and the empty ones too low, so the real gap may be much wider than r²SCAN's, as it was by 1.5 to 2 eV in our tests of three dioxides.", "With spin–orbit coupling a gap in r²SCAN is usually too narrow, so it needn't be nearer the real one than the gap without.", "r²SCAN can choose the wrong magnetic order, or give one to a crystal that really has none."], "values": {"refractive_index_at_long_wavelengths": 1.51, "electronic_permittivity": 2.28, "refractive_index_at_589_nm": 1.52, "refractive_index_at_589_nm_by_polarisation": {"along a": 1.54, "along b": 1.52, "along c": 1.5}, "birefringence_at_long_wavelengths": 0.033, "birefringence_at_589_nm": 0.037, "abbe_number": 64, "onset_of_direct_absorption_at_1_per_μm_eV": 4.96, "onset_above_band_gap_eV": 1.12, "onset_of_direct_absorption_at_10_per_μm_eV": 5.52, "direct_absorption_at_589_nm_per_μm": 0, "efficiency_of_an_ideal_solar_cell_0.5_μm_thick_by_direct_absorption_percent": 0.0}, "structure": {"cell": {"a": 7.426, "b": 8.046, "c": 10.238}, "sites": [["Cs", "4e", 0, 0.25, 0.5887], ["Mg", "4c", 0.25, 0.25, 0.25], ["Np", "4a", 0, 0, 0], ["F", "4e", 0, 0.25, 0.1806], ["F", "4e", 0, 0.25, 0.8829], ["F", "16j", 0.2337, 0.0714, 0.3835]], "relaxed_in": "r²SCAN", "starting_structure": "a calculated one from the Alexandria database"}, "ground_state": {"method": "r²SCAN", "program": "dft", "energy_above_hull_meV_per_atom": 68, "magnetic_order": "antiferromagnetic"}, "notes_on_the_results": {"notes": ["Every transition is moved up by 1.91 eV, which makes the least direct gap 3.84 eV, as in HSE06. That is also its band gap.", "The transition across r²SCAN's least direct gap, at Γ, is forbidden or nearly so: its Kane energy 2|p|²/m is under 0.01 eV. No transition at that point up to 3.0 eV higher has a mean Kane energy of 1 eV.", "Direct absorption that is under 1 per μm, but can still matter in a thick piece, begins at the least direct gap of 3.84 eV.", "Some polarisation reaches 1 per μm at 4.63 eV, and at 5.65 eV all of them do, a spread of 1.02 eV. By axis, it is first reached at 4.80 eV along a, 4.63 eV along b and 5.65 eV along c. In between, the strongest absorption falls back to 0.27 per μm, at 4.72 eV.", "Up to 11 eV, the mean ε₂, smoothed by 0.1 eV, has a peak of 0.82 at 5.6 eV."]}, "run_times": {"this_property": ["HSE06 single point with band energies, 2 runs (18 atoms, 3×3×3 k-mesh, spin-polarised): 5.9 min (bands at 7 k-points) and 10 min (bands at 5 k-points) on 16 vCPUs (Intel Xeon).", "PBEsol+U single point, 2 runs (18 atoms, 2×2×2 k-mesh, spin-polarised): 17 s to 2.1 min each on 4 vCPUs (Intel Xeon).", "PBEsol+U search for the lowest filling of the orbitals (18 atoms, 2×2×2 k-mesh, spin-polarised, light settings): 77 s on 4 vCPUs (Intel Xeon).", "r²SCAN single point with independent-particle optics, 2 runs (18 atoms, 5×5×5 k-mesh, spin-polarised): 92 s (1 k-point for the optics, 52 empty bands) and 7.3 min (86 empty bands, k·p interpolation between the k-points) on 16 vCPUs.", "Together these used 7.0 vCPU-hours."]}}